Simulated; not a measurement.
{"formula": "Hf6NiTe2", "space_group": "P-62m", "property": "relaxed structure and formation energy", "method": {"name": "r²SCAN", "program": "dft", "known_error": "On compounds other than oxides and halides in our tests, it missed measured formation enthalpies by 0.06 eV per atom and volumes by 1.6% on average. Its competing phases and elements may have used any of our builds. Put on one zero, their energies agreed within 0.13 meV per atom in nine of ten, but about one magnetic run in fifty ended in another state."}, "notes": ["A learned potential took the relaxation's first steps, and DFT finished it. No distortion of lower symmetry was looked for, except any that an order of spins or orbitals brings, so the crystal may be unstable against one.", "The values with spin–orbit coupling rest on a further run, with no atom moved. All the others leave it out.", "The hull is built from a list of measured and predicted phases of these elements, in the same method. Most of those were relaxed by a learned potential and then loosely by DFT, which in a few left the potential's cell as it was.", "In our tests the cohesive energies of 22 transition metals missed by 0.4 eV per atom on average, and a compound carries its elements' errors in proportion.", "The states at the Fermi level are averaged over about 0.1 eV.", "A label such as Hf1 counts that element's sites, in the structure's order.", "Our list of phases has no other structure of this formula, so none was compared."], "values": {"formation_energy_eV_per_atom": -0.504, "energy_above_hull_meV_per_atom": 0, "cohesive_energy_eV_per_atom": 5.77, "band_gap_eV": 0.0, "states_at_fermi_level_per_eV_per_atom": 0.44, "unenhanced_sommerfeld_coefficient_mJ_per_K2_per_mol_of_atoms": 1.04, "density_g_per_cm3": 12.52, "volume_Å3_per_atom": 20.4, "magnetic_order": "none", "formation_energy_with_spin_orbit_eV_per_atom": -0.501, "band_gap_with_spin_orbit_eV": 0.0, "states_at_fermi_level_with_spin_orbit_per_eV_per_atom": 0.46, "dimensions_of_bonding": 3, "is_polar": false, "nearest_neighbours_Å": {"Hf–Ni": 2.57, "Hf–Te": 2.95}, "neighbours": {"Hf1": "4 Te at 2.95 Å, 1 Ni at 3.07 Å and 8 Hf (4 at 3.24, 2 at 3.29 and 2 at 3.66 Å)", "Hf2": "2 Ni at 2.57 Å (91° apart), 2 Te at 2.97 Å and 10 Hf at 3.13 to 3.66 Å", "Ni": "9 Hf (6 at 2.57 and 3 at 3.07 Å)", "Te": "9 Hf (6 at 2.95 and 3 at 2.97 Å)"}, "shortest_distances_of_other_pairs_Å": {"Ni–Ni": 3.66}, "lowest_mixture_of_other_formulas": [{"formula": "Hf3Te2", "space_group": "I4/mmm", "share_of_atoms": 0.556, "formation_energy_eV_per_atom": -0.698, "structure_is_from": "the Materials Project"}, {"formula": "HfNi", "space_group": "Cmcm", "share_of_atoms": 0.222, "formation_energy_eV_per_atom": -0.5, "structure_is_from": "the Materials Project"}, {"formula": "Hf", "share_of_atoms": 0.222}], "energy_above_that_mixture_meV_per_atom": -5}, "structure": {"cell": {"a": 7.609, "c": 3.662}, "sites": [["Hf", "3f", 0.4029, 0, 0], ["Hf", "3g", 0.7628, 0, 0.5], ["Ni", "1a", 0, 0, 0], ["Te", "2d", "1/3", "2/3", 0.5]], "relaxed_in": "r²SCAN", "before_relaxation": {"source": "a calculated one from the Alexandria database", "space_group": "P-62m", "cell": {"a": 7.658, "c": 3.657}, "sites": [["Hf", "3f", 0.4021, 0, 0], ["Hf", "3g", 0.7611, 0, 0.5], ["Ni", "1a", 0, 0, 0], ["Te", "2d", "1/3", "2/3", 0.5]]}}, "notes_on_the_results": {"notes": ["Through its 4 Te, Hf1 shares edges with 8 Hf, and corners with 16 Hf (Hf–Te–Hf 66 to 142°). Through its 2 Te, Hf2 shares edges with 2 Hf, and corners with 12 Hf (Hf–Te–Hf 66 to 142°). That count leaves out Ni.", "The formation energy is relative to hcp Hf, ferromagnetic fcc Ni and trigonal Te.", "The relaxed crystal is itself among the listed phases, one built by analogy with a form of Zr₆NiTe₂.", "No lower state came from starting with parallel spins."]}, "run_times": {"relaxation_and_ground_state": ["The learned potential PET-OMat, first guess at the structure, which DFT may not use (9 atoms): 8 s on 4 vCPUs (AMD EPYC).", "r²SCAN single point, 5 runs (9 atoms): from 23 s (250 k-points, light settings) to 66 s (250 k-points, spin-polarised, light settings) on 4 vCPUs (Intel Xeon), summing to 3.6 min.", "r²SCAN relaxation (9 atoms, 275 k-points, 7 steps): 1.7 min on 4 vCPUs (Intel Xeon).", "r²SCAN relaxation (9 atoms, 686 k-points, 4 steps): 27 s on 16 vCPUs (Intel Xeon).", "r²SCAN single point with band energies (9 atoms, 275 k-points, bands at 132 k-points): 30 s on 16 vCPUs (Intel Xeon).", "r²SCAN single point with density of states (9 atoms, 128 k-points, 1,024-point k-mesh for the density of states): 38 s on 4 vCPUs (Intel Xeon).", "r²SCAN+SOC single point with density of states (9 atoms, 128 k-points, 1,024-point k-mesh for the density of states): 59 s on 16 vCPUs (Intel Xeon).", "Together these used 55 vCPU-minutes."]}}